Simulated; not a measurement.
{"formula": "NbS2", "space_group": "P-6m2", "property": "magnetic ground state among collinear orders", "method": {"name": "r²SCAN+rVV10", "program": "dft", "known_error": "On insulators without a U in our tests, it told rightly whether a magnet has a net moment or is an antiferromagnet in 124 of 135, missed measured ordered moments by 0.4 μB on average, and gave an order to 9 of 22 that really have none. Its competing phases and elements may have used any of our builds. Put on one zero, their energies agreed within 0.13 meV per atom in nine of ten, but about one magnetic run in fifty ended in another state."}, "notes": ["The moments are spins alone, and a site's is that within a sphere whose radius is about 0.4 of its atom's shortest bond."], "caution": "Some of these results are doubtful; see the notes after them.", "values": {"magnetic_order": "antiferromagnetic", "kind_of_order_is_decided_in_this_method": false, "net_moment_μB_per_formula_unit": 0.0, "site_moments_μB": {"Nb": [0.43, -0.43, 0.12, -0.12]}, "list_of_orders": [{"order": "parallel spins (0.4 μB on Nb)", "energy_meV_per_magnetic_atom": 0}, {"order": "the ground state's order (spins opposed in all of the Nb–Nb pairs at 5.79 Å, none at 6.63 Å and 2/3 at 6.68 Å)", "energy_meV_per_magnetic_atom": 4.2}, {"order": "spins opposed in none of the Nb–Nb pairs at 5.79 Å, all at 6.63 Å and none at 6.68 Å (0.4 μB on Nb)", "energy_meV_per_magnetic_atom": 9.7}, {"order": "no moments", "energy_meV_per_magnetic_atom": 87}]}, "structure": {"cell": {"a": 3.339, "c": 6.683}, "sites": [["Nb", "1a", 0, 0, 0], ["S", "2h", "1/3", "2/3", 0.2334]], "relaxed_in": "r²SCAN+rVV10", "starting_structure": "a calculated one from the Alexandria database"}, "ground_state": {"method": "r²SCAN+rVV10", "program": "dft", "energy_above_hull_meV_per_atom": 28}, "notes_on_the_results": {"notes": ["By their coarse meshes of k-points, the list's energies can be several meV off.", "The crystal lies 28 meV per atom above another structure of this formula, one from the Materials Project in space group P6_3/mmc.", "The magnetic order is undecided, since the lowest states are too close to rank with confidence. One of them has a net moment of 0.8 μB per formula unit, and the values are for another. Spins are parallel out to 3.34 Å, and opposed in all of the Nb–Nb pairs at 5.78 Å and in half at 6.68 Å. The spins form alternating (100) layers, 5.8 Å apart.", "This is the lowest state found from nine collinear starts. The list's distances and energies, per magnetic atom, are from rougher runs with fewer k-points, on the structure relaxed from parallel spins. With the two compared states relaxed and with the full k-points, this state lies 1.1 meV per magnetic atom below parallel spins. The atoms that count as magnetic here are half of the Nb.", "In its magnetic order, a distortion shifts atoms by up to 0.01 Å, which is averaged out in the structure that is given.", "Calculated moments can open a gap as narrow as this crystal's in one that is really a metal, as r²SCAN's do in TaSe₂, though a real gap may also be wider."]}}